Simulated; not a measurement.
{"reaction": "[Ru(H₂O)₆]³⁺ + e⁻ ⇌ [Ru(H₂O)₆]²⁺", "what": "Reduction of Ru(III) with only water's ligands, at a net charge of +3, to Ru(II), with no proton", "about": "An equilibrium in water at 25 °C and infinite dilution, of the sort that decides what wet etches, cleans and polishes dissolve and keep in solution. A complex here has one central atom, and is given in its lowest form found, with whatever number of bound waters that has. Ions and ligands are crossed to fill series, so many of these species would really precipitate, polymerise or react further, or form too slowly to be seen, and none of that is considered.", "series": ["Reduction of M(III) with only water's ligands, at a net charge of +3, to M(II), with no proton", "Reduction of Ru(III) with only water's ligands, at a net charge of q, to Ru(II), with no proton"], "method": {"solvent": "There are two models of the water, both inside a continuum. The fuller one gives each solute 12 explicit outer waters, beyond any that are bound to its centre. The other has no outer waters. The continuum has no hydrogen bonds, and hydrates small or highly charged ions too weakly, so without outer waters a reaction that neutralises charge is often too favourable by many powers of ten.", "structures": "The learned potential OrbMol-v2, with a cheap continuum and corrections from DFT, searched the number of bound waters, the donors, the protons' places, the shape and the conformation. The lowest forms were then relaxed in B3LYP-D4 by PySCF, in C-PCM water with SMD's radii, with def2-SVP on H to F, def2-TZVP on heavier atoms (less the main groups' f functions), and diffuse functions on N, chalcogens and halogens. They were ranked by their free energy in ωB97M-V, the main method, less 8 kJ/mol for each bound water, which is our estimate of its gain from outer waters. The lowest was given outer waters, as were any close second and any likely form with one or two more bound waters, which may last only among outer ones. The lowest of those was then taken, by that method and the potential's vibrations, or by DFT's own where those were in doubt. It's used in every method. The model with no outer waters uses the form from which that cluster was begun, which needn't be its own lowest. Except under its clusters, a species is described below as it is with no outer waters.", "outer_waters": "The learned potential searched about 250 arrangements of the outer waters on that form, and B3LYP-D4 relaxed the whole of the likeliest cluster in which the solute keeps its protons and ligands. Its vibrations are from one-sided differences of DFT's forces, less the potential's estimate of their anharmonic error. A solute X has the chemical potential of X(H₂O)₁₂, less that of (H₂O)₁₂ at a twelfth of the liquid's concentration. One minimum so stands for the liquid's many arrangements. Bound waters may come off as it relaxes, which leaves more than 12 outer ones, and those further ones are subtracted at water's own chemical potential. The solute's conformation isn't searched again among the waters, so it may keep an inner hydrogen bond that they would really open. A free ligand, or an ion with only water's ligands, usually has the mean of two or three independent searches. Any CCSD(T) value with outer waters is ωB97M-V's, plus what CCSD(T) changes in the reaction without them, in which each proton is for this counted as H₃O⁺ less H₂O. There is none if a species has another form among the waters.", "free_energies": "All methods share the terms for nuclear motion: a rigid rotor with B3LYP-D4's unscaled harmonic vibrations, from differences of its forces, with Grimme's free-rotor entropy for modes under about 100 cm⁻¹. Small imaginary wavenumbers, which waters' nearly free turns often give, count as real. The terms include the spin's multiplicity and the symmetry number, which for a complex and its clusters is that of its donors on the nearest ideal polyhedron, halved if it's chiral and its ligand isn't. A linear complex has the whole molecule's, if that is larger. Other forms, conformers and orbital degeneracy aren't counted. Solutes are at 1 mol/L, and water is the pure liquid.", "energies": "Final energies are single points by PySCF, in the def2-TZVPD basis with density fitting, in SMD's continuum of water at 25 °C, with SMD18's radii for Br and I and at least 2 Å for each metal. Elements past Kr have def2's scalar-relativistic core potentials, and there is no other relativity, no spin–orbit coupling and no counterpoise correction. The second continuum is C-PCM, with 1.2 times the van der Waals radii (1.32 Å for H, and at least 2.4 Å for metals) and no surface tensions. The values in a vacuum are on the same structures. There most ions with two or more negative charges don't bind their last electrons, which only the basis holds in. Open shells are unrestricted. Several fillings of the centre's open shell were tried where its levels lie close. ", "water": "With outer waters, a water molecule's chemical potential is the step from (H₂O)₁₂ to (H₂O)₁₃, by the means of about 16 searches of each. Without them, it's that of one molecule in the continuum, at 55.34 mol/L.", "protons": "With outer waters, the proton's chemical potential is calculated, as the step from (H₂O)₁₂ to H⁺(H₂O)₁₂. Without them it isn't calculated: its hydration free energy is −1112.5 kJ/mol, which Tissandier and colleagues derived from measurements (as given by Kelly, Cramer and Truhlar, J. Phys. Chem. B 111, 408).", "electrons": "The electron is at the standard hydrogen electrode, with H₂ gas at 1 bar calculated in the same method.", "properties": "Charges, spins and Wiberg's bond orders are of ωB97M-V's orbitals in SMD, in intrinsic atomic orbitals that are built on the free atoms' Hartree–Fock orbitals. The frontier levels are that calculation's too, where the lowest empty one is often a diffuse state, and the dipole is about the centre of mass.", "tests": "Of 464 species that were searched again with twice the starts, 13 came out over 14 kJ/mol lower with outer waters, which is 2.5 powers of ten in a constant, and 13 as much higher. The largest fall was 25 kJ/mol. Of 925 searches of outer waters on ions that had several, 1 ended over 25 kJ/mol above their middle one, or the lower of two. Such a stray is left out, but wouldn't be noticed in a complex with a ligand, which nearly always has only one. In 189 reactions with no outer waters, ωB97M-V/def2-QZVPPD was 2.9 kJ/mol from the main method on average (4.2% of their free energies' mean size). In 189 reactions with no outer waters, ωB97M-V by Psi4 was 0.9 kJ/mol from the main method on average (1.3% of their free energies' mean size).", "runs": "The runs below include those on rival forms, whose warnings needn't apply to the forms that are used."}, "doubts": ["Some of these results are doubtful; see the notes after them."], "results": [{"model": "with 12 outer waters", "equation": "[Ru(H₂O)₆]³⁺ + e⁻ ⇌ [Ru(H₂O)₆]²⁺", "known_error": "Against 76 potentials that were measured, or follow from measured constants, ωB97M-V's values with 12 outer waters were 0.20 V off on average (34% of their mean size), with a mean error of +0.12. The other methods' average misses were: PBE0-D3(BJ) 0.19, r²SCAN-D4 0.31, CCSD(T) 0.08 (on 12). Between like-charged cases that differ only in the ion or the ligand, the 104 changes were off by 35% of their measured mean size, and 96% of the 83 of 0.2 V or more had the right sign. Within one oxidation state, the 46 changes were off by 14% of their measured mean size, and 100% of the 35 of 0.2 V or more had the right sign. The check of ωB97M-V, whose marks were 0.3 V, 50% and 85%, was passed. For the 11 with this case's charges, the mean error was +0.10, with a standard deviation of 0.11. For the 5 with this ion, the mean error was +0.05, with a standard deviation of 0.07. For the 47 with only water's ligands, the mean error was +0.14, with a standard deviation of 0.27.", "scatter": "Independent searches of one solute's outer waters scatter by about 6 kJ/mol, which here is a standard deviation of about 0.05 in the value.", "standard potential against the hydrogen electrode, in V": {"ωB97M-V": 0.31, "PBE0-D3(BJ)": 0.12, "r²SCAN-D4": -0.23}, "agreement": "The 3 methods differ in sign, and span 0.54, or 174% of ωB97M-V's value. They share the structures and the model of the water, whose errors aren't in that spread."}, {"model": "with no outer waters", "equation": "[Ru(H₂O)₆]³⁺ + e⁻ ⇌ [Ru(H₂O)₆]²⁺", "known_error": "Against 76 potentials that were measured, or follow from measured constants, ωB97M-V's values with no outer waters were 0.47 V off on average (83% of their mean size), with a mean error of +0.43. The other methods' average misses were: PBE0-D3(BJ) 0.36, r²SCAN-D4 0.27, LC-ωPBE-D3(BJ) 0.44, CCSD(T) 0.29 (on 12). Between like-charged cases that differ only in the ion or the ligand, the 104 changes were off by 29% of their measured mean size, and 99% of the 83 of 0.2 V or more had the right sign. Within one oxidation state, the 46 changes were off by 18% of their measured mean size, and 100% of the 35 of 0.2 V or more had the right sign. The check of ωB97M-V, whose marks were 0.3 V, 50% and 85%, was missed. For the 11 with this case's charges, the mean error was +0.71, with a standard deviation of 0.29. For the 5 with this ion, the mean error was +0.47, with a standard deviation of 0.24. For the 47 with only water's ligands, the mean error was +0.43, with a standard deviation of 0.37.", "standard potential against the hydrogen electrode, in V": {"ωB97M-V": 1.13, "PBE0-D3(BJ)": 0.78, "r²SCAN-D4": 0.49, "LC-ωPBE-D3(BJ)": 0.8}, "agreement": "The 4 methods agree in sign, and span 0.64, or 57% of ωB97M-V's value. They share the structures and the model of the water, whose errors aren't in that spread.", "in_another_continuum": {"ωB97M-V in C-PCM": 1.85}}], "free_energy's_parts_kJ_per_mol, with H₂ as the reductant": {"ωB97M-V energy in a vacuum": -42.3, "ωB97M-V SMD solvation": 1080.6, "the protons' cited hydration": -1112.5, "B3LYP-D4 nuclear motion, with spin and symmetry": -35.1, "total with no outer waters": -109.3, "ωB97M-V change to the model with outer waters": 79.2, "total with 12 outer waters": -30.1}, "species": [{"species": "[Ru(H₂O)₆]³⁺", "spin": "doublet", "spins_tried": ["doublet"], "ωB97M-V_⟨S²⟩": 0.752, "coordination_number": 6, "shape": "octahedral", "bonds_to_the_centre": [{"donor": "H₂O", "B3LYP-D4_lengths_Å": [2.025, 2.026, 2.033, 2.034, 2.084, 2.084], "ωB97M-V_bond_orders": [0.41, 0.41, 0.41, 0.41, 0.35, 0.35]}], "ωB97M-V_charges_e": {"Ru": 1.47, "H₂O, on average": 0.26}, "ωB97M-V_spin_on_the_centre": 0.92, "most_positive_proton": {"on": "O", "ωB97M-V_charge_e": 0.459, "B3LYP-D4_bond_length_Å": 0.975}, "ωB97M-V_levels_eV": {"highest filled": -10.667, "lowest empty": -1.834}, "ωB97M-V_dipole_D": 0.03, "ωB97M-V_SMD_solvation_energy_kJ_per_mol": -1990.6, "B3LYP-D4_zero_point_energy_kJ_per_mol": 409.2, "symmetry_number": 24, "searched": {"relaxations by the learned potential": 396, "constitutions ranked by DFT": 6, "forms that DFT began to relax": 10}, "B3LYP-D4_harmonic_wavenumbers_cm⁻¹": "74 128 144 165 167 176 187 198 204 219 231 251 252 255 281 396 437 438 442 454 463 511 522 523 534 652 668 772 782 826 849 888 923 1588 1589 1602 1604 1626 1627 3682 3685 3688 3694 3702 3707 3765 3766 3767 3768 3772 3772", "B3LYP-D4_atoms_Å": "Ru 0.000 0.000 0.000; O -1.700 -1.033 -0.423; O 0.376 0.045 -2.049; O 1.003 -1.747 0.206; O -1.004 1.747 -0.204; O -0.379 -0.042 2.049; O 1.702 1.031 0.420; H -2.372 -1.110 0.279; H -2.162 -0.812 -1.253; H 0.372 -0.830 -2.478; H 1.223 0.457 -2.297; H 0.868 -2.435 -0.472; H 0.987 -2.178 1.081; H -0.989 2.180 -1.078; H -0.869 2.434 0.476; H -0.388 0.835 2.473; H -1.223 -0.463 2.295; H 2.376 1.101 -0.282; H 2.162 0.815 1.252", "its_clusters_with_outer_waters": [{"hydrogen_bonds_given_to_the_outer_waters": 12, "hydrogen_bonds_taken_from_them": 2, "ωB97M-V_charge_on_them_e": 0.99, "B3LYP-D4_bonds_to_the_centre_Å": {"H₂O": [2.018, 2.02, 2.039, 2.05, 2.105, 2.11]}, "ωB97M-V_chemical_potential_less_that_with_no_outer_waters_kJ_per_mol": -108.7}, {"hydrogen_bonds_given_to_the_outer_waters": 12, "hydrogen_bonds_taken_from_them": 2, "ωB97M-V_charge_on_them_e": 0.98, "B3LYP-D4_bonds_to_the_centre_Å": {"H₂O": [2.026, 2.027, 2.041, 2.057, 2.096, 2.103]}, "ωB97M-V_chemical_potential_less_that_with_no_outer_waters_kJ_per_mol": -104.3}, {"hydrogen_bonds_given_to_the_outer_waters": 12, "hydrogen_bonds_taken_from_them": 2, "ωB97M-V_charge_on_them_e": 1.02, "B3LYP-D4_bonds_to_the_centre_Å": {"H₂O": [2.021, 2.027, 2.031, 2.058, 2.094, 2.121]}, "ωB97M-V_chemical_potential_less_that_with_no_outer_waters_kJ_per_mol": -104.6}], "the_first_cluster's_B3LYP-D4_atoms_Å": "Ru 0.000 0.000 0.000; O -2.010 -0.161 0.077; O -0.070 0.054 -2.103; O 0.281 -2.001 -0.021; O -0.218 2.038 0.058; O 0.143 0.002 2.105; O 2.016 0.291 -0.094; H -2.476 -0.082 0.958; H -2.514 -0.788 -0.525; H -0.597 -0.676 -2.537; H 0.849 -0.030 -2.471; H 0.422 -2.488 -0.881; H -0.257 -2.599 0.581; H -0.625 2.419 -0.775; H -0.720 2.342 0.857; H -0.209 0.855 2.458; H -0.401 -0.701 2.569; H 2.444 0.014 -0.946; H 2.531 -0.017 0.708; O 3.059 -2.852 -3.369; H 3.847 -3.258 -2.972; H 3.135 -3.028 -4.321; O -3.118 0.157 2.462; H -4.073 0.039 2.583; H -2.674 -0.578 2.949; O -1.340 2.257 2.475; H -1.401 2.973 3.124; H -2.142 1.696 2.582; O -1.408 -1.754 3.347; H -1.159 -2.036 4.240; H -1.360 -2.556 2.765; O -3.367 -4.111 0.060; H -4.175 -4.121 0.595; H -3.438 -3.304 -0.507; O 0.648 -3.450 -2.228; H 0.570 -4.401 -2.053; H 1.532 -3.317 -2.652; O -3.308 -1.832 -1.471; H -2.684 -1.946 -2.235; H -4.133 -1.483 -1.842; O -1.332 -1.979 -3.272; H -0.646 -2.655 -3.037; H -1.414 -1.978 -4.237; O -1.086 2.648 -2.352; H -2.048 2.694 -2.467; H -0.844 1.720 -2.559; O 2.549 -0.265 -2.636; H 2.803 -1.171 -2.942; H 3.072 0.360 -3.161; O 2.930 -0.374 2.277; H 1.983 -0.340 2.527; H 3.198 -1.296 2.415; O -1.150 -3.638 1.463; H -0.705 -4.478 1.653; H -1.991 -3.866 0.972"}, {"species": "[Ru(H₂O)₆]²⁺", "spin": "singlet", "spins_tried": ["singlet"], "coordination_number": 6, "shape": "octahedral", "bonds_to_the_centre": [{"donor": "H₂O", "B3LYP-D4_lengths_Å": [2.135, 2.136, 2.136, 2.136, 2.136, 2.136], "ωB97M-V_bond_orders": [0.29, 0.29, 0.29, 0.29, 0.29, 0.29]}], "ωB97M-V_charges_e": {"Ru": 0.95, "H₂O, on average": 0.18}, "most_positive_proton": {"on": "O", "ωB97M-V_charge_e": 0.436, "B3LYP-D4_bond_length_Å": 0.972}, "ωB97M-V_levels_eV": {"highest filled": -8.436, "lowest empty": 0.302}, "ωB97M-V_dipole_D": 0.05, "ωB97M-V_SMD_solvation_energy_kJ_per_mol": -910.0, "B3LYP-D4_zero_point_energy_kJ_per_mol": 397.6, "B3LYP-D4_symmetric_stretch_of_the_bonds_to_the_centre_cm⁻¹": 395, "symmetry_number": 24, "searched": {"relaxations by the learned potential": 264, "constitutions ranked by DFT": 4, "forms that DFT began to relax": 5}, "B3LYP-D4_harmonic_wavenumbers_cm⁻¹": "52 67 73 93 108 111 118 121 124 152 154 157 178 180 183 379 380 387 391 392 395 543 545 552 555 556 560 671 679 685 722 727 735 1591 1593 1593 1594 1594 1596 3730 3730 3731 3732 3732 3733 3800 3800 3800 3800 3801 3801", "B3LYP-D4_atoms_Å": "Ru 0.000 0.000 0.000; O -0.649 -1.916 -0.684; O 1.943 -0.758 0.462; O 0.650 1.916 0.684; O 0.621 0.562 -1.965; O -0.620 -0.561 1.965; O -1.943 0.758 -0.464; H -1.316 -1.873 -1.391; H 0.065 -2.470 -1.043; H 2.412 -1.139 -0.299; H 1.935 -1.461 1.133; H -0.065 2.474 1.034; H 1.310 1.873 1.397; H 0.977 -0.171 -2.495; H 1.316 1.241 -1.971; H -0.979 0.171 2.494; H -1.313 -1.244 1.972; H -2.421 1.119 0.301; H -1.932 1.475 -1.120", "its_clusters_with_outer_waters": [{"hydrogen_bonds_given_to_the_outer_waters": 12, "hydrogen_bonds_taken_from_them": 4, "ωB97M-V_charge_on_them_e": 0.64, "B3LYP-D4_bonds_to_the_centre_Å": {"H₂O": [2.15, 2.151, 2.154, 2.156, 2.156, 2.159]}, "ωB97M-V_chemical_potential_less_that_with_no_outer_waters_kJ_per_mol": -32.8}, {"hydrogen_bonds_given_to_the_outer_waters": 12, "hydrogen_bonds_taken_from_them": 5, "ωB97M-V_charge_on_them_e": 0.59, "B3LYP-D4_bonds_to_the_centre_Å": {"H₂O": [2.145, 2.152, 2.152, 2.159, 2.161, 2.165]}, "ωB97M-V_chemical_potential_less_that_with_no_outer_waters_kJ_per_mol": -34.3}, {"hydrogen_bonds_given_to_the_outer_waters": 12, "hydrogen_bonds_taken_from_them": 5, "ωB97M-V_charge_on_them_e": 0.61, "B3LYP-D4_bonds_to_the_centre_Å": {"H₂O": [2.147, 2.152, 2.154, 2.155, 2.155, 2.16]}, "ωB97M-V_chemical_potential_less_that_with_no_outer_waters_kJ_per_mol": -34.3}], "the_first_cluster's_B3LYP-D4_atoms_Å": "Ru 0.000 0.000 0.000; O -0.250 -1.708 -1.288; O 1.584 -0.990 1.083; O 0.249 1.709 1.291; O 1.396 0.783 -1.438; O -1.399 -0.778 1.435; O -1.586 0.988 -1.076; H -0.659 -1.425 -2.153; H 0.590 -2.186 -1.493; H 2.415 -0.926 0.555; H 1.426 -1.965 1.184; H -0.591 2.196 1.485; H 0.638 1.427 2.158; H 2.250 0.297 -1.365; H 1.599 1.726 -1.244; H -2.253 -0.288 1.348; H -1.601 -1.721 1.245; H -2.409 0.933 -0.529; H -1.422 1.960 -1.187; O 1.481 3.342 -0.488; H 2.203 3.943 -0.252; H 1.193 2.895 0.344; O 1.443 0.506 3.381; H 1.657 -0.152 2.679; H 2.296 0.871 3.661; O -1.492 -0.589 -3.352; H -2.350 -1.025 -3.561; H -1.698 0.100 -2.684; O -1.150 3.667 -1.132; H -0.173 3.757 -1.031; H -1.411 4.246 -1.864; O -2.049 3.176 1.426; H -2.142 3.924 2.034; H -1.856 3.560 0.540; O 3.465 -0.904 -0.893; H 4.431 -0.886 -0.962; H 3.165 -1.788 -1.212; O -1.473 -3.344 0.486; H -2.186 -3.951 0.239; H -1.181 -2.889 -0.341; O -6.197 0.732 0.994; H -6.616 0.753 0.119; H -6.516 -0.091 1.396; O 1.157 -3.663 1.123; H 1.420 -4.240 1.855; H 0.179 -3.754 1.023; O -3.453 0.881 0.873; H -3.179 1.761 1.212; H -4.437 0.833 0.915; O 2.067 -3.165 -1.425; H 2.195 -3.909 -2.032; H 1.868 -3.554 -0.542; O -3.855 -1.901 -4.012; H -4.644 -1.336 -3.979; H -4.058 -2.636 -3.412"}], "notes_on_the_results": {"doubts": ["[Ru(H₂O)₆]²⁺: In a cluster with outer waters: It has an imaginary wavenumber of 140i cm⁻¹, which was counted as real, so it may not be a minimum."]}, "run_times": ["a search by a learned potential (OrbMol-v2, with a cheap continuum), with single points by B3LYP-D4 in C-PCM water in PySCF, 4 runs (3 to 19 atoms): 18 to 195 s each on 8 vCPUs (AMD EPYC).", "relaxation of the likeliest forms by B3LYP-D4 in C-PCM water, in PySCF, 3 runs (19 atoms): 277 to 863 s each on 8 vCPUs (AMD EPYC).", "a search by a learned potential (OrbMol-v2, with a cheap continuum), with single points and forces by B3LYP-D4 in C-PCM water in PySCF, 2 runs (19 atoms): 160 to 185 s each on 8 vCPUs (AMD EPYC, Intel Xeon).", "relaxation of the likeliest forms by B3LYP-D4 in C-PCM water, in PySCF (3 atoms): 17 s on 4 vCPUs (AMD EPYC).", "vibrations by B3LYP-D4 in C-PCM water, in PySCF, 2 runs (2 to 3 atoms): 5 to 7 s each on 4 vCPUs (AMD EPYC).", "def2-TZVPD single points in PySCF, in four functionals in SMD water, and in ωB97M-V also in C-PCM and a vacuum, 9 runs (2 to 19 atoms): 5 to 653 s each on 4 vCPUs (AMD EPYC, Intel Xeon).", "vibrations by B3LYP-D4 in C-PCM water, in PySCF, 2 runs (19 atoms): 309 to 388 s each on 16 vCPUs (AMD EPYC, Intel Xeon).", "a search of outer waters by a learned potential (OrbMol-v2, with a cheap continuum), 6 runs (55 atoms): 809 to 1,328 s each on 32 vCPUs (AMD EPYC).", "relaxation with outer waters by B3LYP-D4 in C-PCM water, in PySCF, 6 runs (55 atoms): 614 to 1,447 s each on 16 vCPUs (AMD EPYC, Intel Xeon).", "vibrations with outer waters by B3LYP-D4 in C-PCM water, in PySCF, 15 runs (55 atoms): 1,477 to 2,234 s each on 32 vCPUs (AMD EPYC, Intel Xeon).", "def2-TZVPD single points in PySCF, in three functionals in SMD water, 6 runs (55 atoms): 949 to 2,246 s each on 16 vCPUs (AMD EPYC, Intel Xeon).", "relaxation by B3LYP-D4 in C-PCM water, in PySCF (2 atoms): 17 s on 4 vCPUs (AMD EPYC)."]}